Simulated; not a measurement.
{"formula": "CsCdInBr4", "space_group": "P2_1/m", "property": "relaxed structure and formation energy", "method": {"name": "r²SCAN+rVV10", "program": "dft"}, "notes": ["DFT took every step of the relaxation. No distortion of lower symmetry was looked for, except any that an order of spins or orbitals brings, so the crystal may be unstable against one.", "The hull is built from a list of measured and predicted phases of these elements, in the same method. Most of those were relaxed by a learned potential and then loosely by DFT, which in a few left the potential's cell as it was.", "A label such as Br1 counts that element's sites, in the structure's order.", "The formation energy is relative to bcc Cs, hcp Cd, fcc In and solid Br₂.", "Our list of phases has no other structure of this formula, so none was compared.", "The gap of a halide in r²SCAN+rVV10 is typically 25 to 35% too narrow, by our tests."], "caution": "Some of these results are doubtful; see the notes after them.", "structure": {"cell": {"a": 6.473, "b": 7.702, "c": 11.022, "beta": 115.22}, "sites": [["Cs", "2e", 0.1957, 0.25, 0.4198], ["Cd", "2e", 0.6997, 0.25, 0.8034], ["In", "2e", 0.3702, 0.25, 1.0177], ["Br", "2e", 0.8571, 0.25, 0.6255], ["Br", "2e", 0.9231, 0.25, 0.0629], ["Br", "4f", 0.5719, 0.0204, 0.2634]], "relaxed_in": "r²SCAN+rVV10", "before_relaxation": {"source": "a calculated one from the Alexandria database", "space_group": "P2_1/m", "cell": {"a": 7.991, "b": 7.887, "c": 9.876, "beta": 108.47}, "sites": [["Cs", "2e", 0.2403, 0.25, 0.4493], ["Cd", "2e", 0.7396, 0.25, 0.8198], ["In", "2e", 0.2814, 0.25, 0.9631], ["Br", "2e", 0.9117, 0.25, 0.6333], ["Br", "2e", 0.9534, 0.25, 0.0828], ["Br", "4f", 0.4822, 0.0092, 0.2327]]}}, "values": {"formation_energy_eV_per_atom": -1.23, "energy_above_hull_meV_per_atom": 52, "cohesive_energy_eV_per_atom": 2.76, "band_gap_eV": 2.99, "gap_is_direct": false, "least_direct_gap_eV": 3.02, "density_g_per_cm3": 4.54, "volume_Å3_per_atom": 35.51, "magnetic_order": "none", "dimensions_of_bonding": 3, "is_polar": false, "nearest_neighbours_Å": {"Cd–Br": 2.57, "In–Br": 3.03, "Cs–Br": 3.56}, "neighbours": {"Cs": "11 Br at 3.56 to 4.06 Å", "Cd": "4 Br (1 at 2.57, 1 at 2.60 and 2 at 2.62 Å) [CdBr₄ tetrahedron, angles 103 to 129°]", "In": "4 Br (2 at 3.03, 1 at 3.14 and 1 at 3.40 Å) [InBr₄, all to one side, with angles of 72, 81, 86 and 164°; 2 more Br at 3.88 Å]", "Br1": "1 Cd at 2.57 Å and 4 Cs (1 at 3.77, 2 at 3.88 and 1 at 3.90 Å)", "Br2": "1 Cd at 2.60 Å, 2 In at 3.14 and 3.40 Å and 1 Cs at 3.56 Å", "Br3": "1 Cd at 2.62 Å, 1 In at 3.03 Å (Cd–Br–In 103°) and 3 Cs (1 at 3.78, 1 at 3.95 and 1 at 4.06 Å)"}, "shortest_distances_of_other_pairs_Å": {"Cd–In": 3.8}, "lowest_mixture_of_other_formulas": [{"formula": "CsCdBr3", "space_group": "P6_3/mmc", "share_of_atoms": 0.714, "formation_energy_eV_per_atom": -1.498, "structure_is_from": "the Materials Project"}, {"formula": "InBr", "space_group": "Cmcm", "share_of_atoms": 0.286, "formation_energy_eV_per_atom": -0.741, "structure_is_from": "the Materials Project"}], "energy_above_that_mixture_meV_per_atom": 52}, "notes_on_the_results": {"notes": ["The crystal's relaxation moved far from the starting structure.", "Through its 4 Br, Cd shares corners with 4 In. Through its 4 Br, In shares corners with 4 Cd and 2 In (In–Br–In 164°). That count leaves out Cs.", "Started from a learned potential's guess instead, DFT relaxes the crystal into another form, which isn't clearly lower.", "No moments survive from a start with parallel spins.", "The band gap is indirect, from the zone-boundary point k = (0.5, 0, 0) to a point near k = (0.5, 0.21, −0.42). The least direct gap lies at the zone-boundary point k = (0.5, 0, 0). Here k is in the reciprocal axes of the conventional cell."], "on_the_method": {"known_error": "On compounds with a large volume per atom in our tests, it missed measured formation enthalpies by 0.06 eV per atom and volumes by 1.7% on average. Its competing phases and elements may have used any of our builds. Put on one zero, their energies agreed within 0.13 meV per atom in nine of ten, but about one magnetic run in fifty ended in another state."}}, "run_times": {"relaxation_and_ground_state": ["The learned potential PET-MAD, first guess at the structure, which DFT may not use (14 atoms): 25 s on 4 vCPUs (AMD EPYC).", "r²SCAN+rVV10 single point, 2 runs (14 atoms, 3×3×3 k-mesh, spin-polarised): 5 to 10 s each on 16 vCPUs.", "r²SCAN+rVV10 relaxation, 7 runs (14 atoms): from 3 s (12 k-points, 2 steps) to 26 s (3×3×3 k-mesh, 11 steps) on 16 vCPUs, summing to 93 s.", "r²SCAN+rVV10 single point with band energies, 3 runs (14 atoms, 24 k-points): from 9 s (bands at 15 k-points) to 24 s (bands at 56 k-points) on 16 vCPUs (Intel Xeon), summing to 50 s.", "Together these used 44 vCPU-minutes."]}}